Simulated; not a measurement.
{"formula": "Li3AmP2", "space_group": "P-3m1", "property": "altermagnetism and spin splitting", "method": {"name": "r²SCAN", "program": "dft", "known_error": "Its classing of a given order agreed with a second analysis for all 137 antiferromagnets in our tests, so it is as sure as the calculated order and structure."}, "notes": ["The values leave out spin–orbit coupling.", "The remaining notes are on the crystal's structure and ground state.", "Nearly all the compounds of Am from which the hull is built are copies of like elements' compounds, so a missing competing phase is likelier than usual.", "A partly filled 5f shell has several states in r²SCAN, and a calculation can end in one that is up to 0.1 eV per atom above the lowest, with another gap and another ranking of the magnetic orders. In our tests, r²SCAN's volumes for metals with moments on americium ran from 4 to 15% too large. In our tests against measurement, r²SCAN bound trivalent americium too weakly, by about 0.8 eV for each Am atom, and tetravalent by 0.4. So it can make americium divalent where it really isn't.", "The moments on americium are the spins alone, without the orbital moment. In trivalent americium, the usual kind, the orbital moment cancels the spin, so americium may really have no moment.", "DFT can miss strong correlation in the 5f bands of americium, so the real states at the Fermi level may be quite different.", "r²SCAN can give a metal moments that are too large, or that the real one lacks, and can choose the wrong order."], "caution": "The crystal's structure or ground state is in some doubt; see the notes after the results.", "values": {"is_altermagnet": false, "largest_spin_moment_within_a_sphere_μB": 6.1}, "structure": {"cell": {"a": 4.158, "c": 6.681}, "sites": [["Li", "1a", 0, 0, 0], ["Li", "2d", "1/3", "2/3", 0.1439], ["Am", "1b", 0, 0, 0.5], ["P", "2d", "1/3", "2/3", 0.754]], "relaxed_in": "r²SCAN", "starting_structure": "a guess, made by putting other elements into another crystal's structure, with its cell estimated from like compounds, by learned potentials and a fit to DFT's volumes"}, "ground_state": {"method": "r²SCAN", "program": "dft", "energy_above_hull_meV_per_atom": 0, "magnetic_order": "antiferromagnetic", "kind_of_order_is_decided_in_this_method": false}, "notes_on_the_results": {"notes": ["In the calculated order, spins are parallel out to 4.16 Å, and opposed in all of the Am–Am pairs at 6.68 Å and in none at 7.20 Å. The real crystal's pattern can be another.", "It isn't an altermagnet, since a translation takes one spin's atoms to the other's, which makes the two spins' bands the same at every k-point. None of the orders that were searched is one.", "The remaining notes are on the crystal's structure and ground state.", "The magnetic order is undecided, since the lowest states are too close to rank with confidence."]}}